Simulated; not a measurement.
{"formula": "MgSnN2", "space_group": "I-42d", "property": "point defect", "of": {"defect": "N vacancy"}, "method": {"name": "HSE06 supercell at one k-point, with the atoms held where r²SCAN left them after a search in PBEsol, and corrected for its size", "program": "VASP 6.6.1, with our DFT code for the band gap and the permittivities, and pydefect 0.10.1 for the correction", "known_error": "Seven anion vacancies' levels were 0.5 eV from measured ones on average."}, "notes": ["Charges from +3 to −1 were calculated, in a supercell of 64 atoms whose images lie 9.7 Å apart. There, at one mean-value k-point, away from Γ, VASP relaxed 13 defect structures with PBEsol, and then, with r²SCAN, the best at each charge that the defect held. A relaxation stops, often at its first step in the second functional, once it is predicted to gain under 4 meV more in the first or 8 meV in the second, and that gain is counted. One that runs out of steps may have up to 50 meV left. The size correction (after Kumagai and Oba) uses a static permittivity of 9.3 to 10.2 by axis.", "VASP then ran HSE06 on four of the defect's structures and on the perfect cell, with the atoms held. Those are the states that were stable in r²SCAN or might become so, and the hybrid hasn't tested any other charge. The valence-band top is the perfect cell's highest level, moved by r²SCAN's step from its k-point to the true top, and the gap of 2.2 eV is HSE06's by our DFT code. These values leave out spin–orbit coupling, which hardly changes the ground state's gap.", "The remaining notes are on the crystal's structure and ground state.", "The gap in r²SCAN is typically 20 to 30% too narrow, by our tests."], "caution": "Some of these results are doubtful; see the notes after them.", "values": {"host_band_gap_eV": 2.18, "stable_charges": [3, 2, 1, 0], "transition_levels": [{"charges": "+3/+2", "above_valence_band_eV": 0.05, "below_conduction_band_eV": 2.13}, {"charges": "+2/+1", "above_valence_band_eV": 0.16, "below_conduction_band_eV": 2.02}, {"charges": "+1/0", "above_valence_band_eV": 2.15, "below_conduction_band_eV": 0.03, "kind": "shallow donor"}]}, "structure": {"cell": {"a": 4.83, "c": 9.564}, "sites": [["Mg", "4a", 0, 0, 0], ["Sn", "4b", 0, 0, 0.5], ["N", "8d", 0.254, 0.25, 0.125]], "relaxed_in": "r²SCAN", "starting_structure": "a calculated one from the Open Quantum Materials Database"}, "ground_state": {"method": "r²SCAN", "program": "our DFT code", "energy_above_hull_meV_per_atom": 21, "magnetic_order": "none"}, "notes_on_the_results": {"notes": ["As the Fermi level rises through the gap, the defect's charge goes from +3 to +2, then +1, then 0. (+3/+2) lies 0.05 eV above the valence-band top and 2.13 eV below the conduction-band bottom. (+2/+1) lies 0.16 eV above the valence-band top and 2.02 eV below the conduction-band bottom. (+1/0) is shallow: no deeper state of its electron was found, and a hydrogen-like model with a calculated band mass of 0.18 free-electron masses binds it by roughly 0.027 eV. No negative state was found to be stable in the gap.", "Counting from the valence-band top, the study from r²SCAN's energies, in the same gap, has (+2/+1) at 0.25 eV; (+1/0) shallow, about 0.027 eV from the conduction-band bottom by a hydrogen-like model.", "At a charge of +3, its 2 nearest Sn (at first 2.07 Å away) move about 0.35 Å outwards, and its 2 nearest Mg (at first 2.10 Å away) move about 0.35 Å outwards. At a charge of +2, with one unpaired electron and 72% of the atoms' spin on five N and two Sn, its 2 nearest Sn (at first 2.07 Å away) move about 0.1 Å outwards, and its 2 nearest Mg (at first 2.10 Å away) move about 0.25 Å outwards. At a charge of +1, its 2 nearest Sn (at first 2.07 Å away) move about 0.1 Å inwards, and its 2 nearest Mg (at first 2.10 Å away) move about 0.2 Å outwards.", "That near the valence-band top, and at so high a charge, (+3/+2) and (+2/+1) may not lie in the gap at all, given the error of the correction for the cell's size. No search was made for a distortion that traps its electron on the host's atoms, and one so light is taken to stay free.", "A shallow level's depth isn't the hybrid's own, since the model takes its mass and permittivity from the study in r²SCAN. The charge +2 is stable by only 0.06 eV, which is within this method's error, so it may not be stable at all.", "The remaining notes are on the crystal's structure and ground state.", "The crystal lies 21 meV per atom above another structure of this formula, one from the Materials Project in space group Pna2_1."]}, "run_times": {"this_property": ["Our DFT code, HSE06 single point (8 atoms, 147 k-points): 7.6 min on 16 vCPUs (AMD EPYC).", "Our DFT code, r²SCAN single point with band energies (8 atoms, 6×6×6 k-mesh, bands at 4 k-points): 8 s on 4 vCPUs (AMD EPYC).", "Our DFT code, r²SCAN DFPT Γ-point phonons, permittivity and Born charges with their ground state (8 atoms, 200 k-points, further k-points of its own for the field's response): 28 s on 16 vCPUs (AMD EPYC).", "pydefect, finite-size charge corrections, 17 runs: 2 to 3 s each on 4 vCPUs, summing to 35 s.", "Its runs, timed or not, include those on the perfect crystal, and the semilocal search for the defect's structures."]}}